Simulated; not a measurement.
{"formula": "CeBiOSe2", "space_group": "P4/nmm", "property": "electric field gradients and quadrupole couplings", "method": {"name": "r²SCAN", "program": "dft", "known_error": "In our tests on 74 crystals, none a known magnet or with a U, 83 quadrupole couplings lay typically 10% from the measured ones, but small ones can be far off, and in four salts with nearly degenerate d orbitals Fe's Mössbauer splittings were mostly 1.6 to 3 times too large."}, "notes": ["The gradients are for atoms at rest. Vzz is the tensor's principal value of largest size. A coupling is the size of eQVzz/h, for the isotope's tabulated quadrupole moment Q (Stone, IAEA, INDC(NDS)-0833, 2021, and for Bi arXiv:2503.19488). A site's number counts its element's sites in the structure's order. The gradients are calculated with harder PAW data than usual, which can change the gradients at elements other than Bi by about a tenth.", "Spin–orbit coupling is left out, which can move the gradients at and beside Ce and Bi. In our tests it moved some heavy elements' by next to nothing, and Bi's in Bi₂Se₃ by over half.", "The gradients are those of the magnetic state, whose order, uneven filling of the orbitals or slight distortion can give a site a gradient or an asymmetry that the structure's symmetry forbids. Where it makes a site's atoms differ, the largest is given. An NQR line leaves out the hyperfine field of that order, which would split it.", "The remaining notes are on the crystal's structure and ground state.", "r²SCAN leaves the 4f electron of trivalent Ce at the Fermi level, which can make an insulator a metal. A partly filled 4f shell has several states in r²SCAN, and a calculation can end in one that is up to 0.1 eV per atom above the lowest.", "r²SCAN can give a metal moments that are too large, or that the real one lacks, and can choose the wrong order."], "caution": "Some of these results are doubtful; see the notes after them.", "values": {"sites": {"Ce": {"Vzz_1e21_V_per_m2": null}, "Bi": {"Vzz_1e21_V_per_m2": -13.9, "asymmetry": 0.2, "Vzz_axis": "along c (towards a neighbouring Se)", "isotope": "209Bi", "quadrupole_coupling_size_MHz": 142, "highest_NQR_line_MHz": 23.6}, "O": {"Vzz_1e21_V_per_m2": -0.14, "asymmetry": 0.97, "isotope": "17O", "quadrupole_coupling_size_MHz": 0.09, "highest_NQR_line_MHz": 0.024}, "Se1": {"Vzz_1e21_V_per_m2": -25.0, "asymmetry": 0.08}, "Se2": {"Vzz_1e21_V_per_m2": 23.1, "asymmetry": 0.08}}}, "structure": {"origin_choice": 2, "cell": {"a": 4.108, "c": 14.449}, "sites": [["Ce", "2c", 0.25, 0.25, 0.0826], ["Bi", "2c", 0.25, 0.25, 0.6297], ["O", "2a", 0.75, 0.25, 0], ["Se", "2c", 0.25, 0.25, 0.3934], ["Se", "2c", 0.25, 0.25, 0.8156]], "relaxed_in": "r²SCAN", "starting_structure": "a calculated one from the Alexandria database"}, "ground_state": {"method": "r²SCAN", "program": "dft", "energy_above_hull_meV_per_atom": 5, "magnetic_order": "antiferromagnetic", "kind_of_order_is_decided_in_this_method": false}, "notes_on_the_results": {"notes": ["In 10²¹ V/m², Vzz comes out as +11.7 (asymmetry 0.07) at Ce. That isn't given as a value, since the f shell may be partly filled, and this calculation can't be relied on for which of its orbitals are filled.", "At Bi, a coarser mesh of k-points changes the gradient by 15%.", "By Löwdin's projections, Bi's p orbital along the axis of Vzz holds 0.81 electrons, and the two across it 0.79 each on average. These counts move charge from anions to cations, so they compare only between sites with like neighbours, and to about 0.03 electron. In our tests an imbalance of under 0.2 electron followed the gradient poorly.", "At O, Se1 and Se2, a coarser mesh of k-points may change the gradient by up to a quarter, or by 0.04 × 10²¹ V/m² where it is small.", "Where the asymmetry is near 1, Vzz's sign and axis say little.", "The remaining notes are on the crystal's structure and ground state.", "The magnetic order is undecided, since the lowest states are too close to rank with confidence.", "In its magnetic order, a distortion strains the crystal by up to 1.0%, which is averaged out in the structure that is given."]}, "run_times": {"this_property": ["r²SCAN single point with electric field gradients, 2 runs (20 atoms, spin-polarised, 800 eV cutoff): 5.3 min (180 k-points) and 51 min (396 k-points) on 16 vCPUs (Intel Xeon).", "r²SCAN single point (20 atoms, 180 k-points, spin-polarised): 3.1 min on 16 vCPUs (Intel Xeon).", "Together these used 16 vCPU-hours."]}}